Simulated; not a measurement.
{"formula": "C8H16Br2CuN8O2", "space_group": "P2_1/c", "property": "Bader charges", "method": {"name": "r²SCAN+rVV10, with Bader's analysis of the density", "program": "our DFT code", "known_error": "In our tests on over 100 crystals, our DFT code's and VASP's mean charges of an element differed by 0.01 e in the median, and by about 0.3 e at most, in perchlorates, where our DFT code's match a calculation with all the electrons."}, "notes": ["Sites are numbered by element in the order of the structure's list, and are given only where an element's atoms differ by 0.05 e or more.", "A Bader charge is not an oxidation state: in a salt it's usually smaller, and in an alloy it also counts how the atoms share the space.", "Our own script averages the atoms' charges, and gives any maximum of the density on a bond between two like atoms of a non-metal or metalloid to those atoms.", "The remaining notes are on the crystal's structure and ground state.", "Without a U, the gap in r²SCAN+rVV10 of a compound with moments on an open d shell can be several times too narrow.", "r²SCAN+rVV10 can choose the wrong magnetic order, or give one to a crystal that really has none."], "caution": "The crystal's structure or ground state is in some doubt; see the notes after the results.", "values": {"mean_charges_e": {"Cu": 1.02, "C": 0.61, "O": -1.13, "N": -0.46, "H": 0.07, "Br": -0.59}, "charges_of_unlike_sites_e": {"C1": 1.11, "C2": 0.32, "C3": 0.54, "C4": 0.47, "N1": -0.07, "N2": -0.79, "N3": -0.09, "N4": -0.88, "H1": 0.09, "H2": 0.23, "H3": 0.1, "H4": 0.05, "H5": 0.04, "H6": 0.03, "H7": 0.05, "H8": 0.01}, "mean_basin_volumes_Å3": {"Cu": 11.2, "C": 8.1, "O": 14.9, "N": 11.1, "H": 6.5, "Br": 37.6}}, "structure": {"cell": {"a": 10.743, "b": 8.287, "c": 8.877, "beta": 105.77}, "sites": [["Cu", "2a", 0, 0, 0], ["C", "4e", 0.1375, 0.0128, 0.3431], ["C", "4e", 0.2135, 0.5435, 0.1323], ["C", "4e", 0.3321, 0.6503, 0.1747], ["C", "4e", 0.4872, 0.2194, 0.4118], ["O", "4e", 0.4022, 0.6192, 0.0648], ["N", "4e", 0.0142, 0.6945, 0.7794], ["N", "4e", 0.0587, 0.5621, 0.7227], ["N", "4e", 0.0622, 0.702, 0.9284], ["N", "4e", 0.139, 0.5717, 0.9708], ["H", "4e", 0.1514, 0.5677, 0.2083], ["H", "4e", 0.1887, 0.1243, 0.3417], ["H", "4e", 0.2392, 0.0842, 0.6403], ["H", "4e", 0.3044, 0.7217, 0.6716], ["H", "4e", 0.3883, 0.6201, 0.2944], ["H", "4e", 0.4183, 0.1955, 0.2977], ["H", "4e", 0.442, 0.1907, 0.5043], ["H", "4e", 0.4852, 0.6526, 0.5816], ["Br", "4e", 0.2226, 0.0857, 0.0165]], "relaxed_in": "r²SCAN+rVV10", "starting_structure": "a measured one from the Crystallography Open Database"}, "ground_state": {"method": "r²SCAN+rVV10", "program": "our DFT code", "energy_above_hull_meV_per_atom": 323, "magnetic_order": "ferromagnetic", "kind_of_order_is_decided_in_this_method": false}, "notes_on_the_results": {"notes": ["The remaining notes are on the crystal's structure and ground state.", "The magnetic order is undecided, since the lowest states are too close to rank with confidence."]}, "run_times": {"this_property": ["Our DFT code, r²SCAN+rVV10 single point with Bader charges (74 atoms, 60 k-points, spin-polarised): 65 s on 16 vCPUs (AMD EPYC)."]}}